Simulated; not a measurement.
{"step": "C2H2* → CHC* + H*", "covered_by": "CH3C*, 4 in the cell, or 4.0 a nm²", "face": "Rh(111)", "about": "Part of a network of reactions for the thermal atomic layer deposition of Rh on itself. The slab was cut from the crystal at rev-vdW-DF2's lattice (a = 3.811 Å), and is 6.6 Å thick, with its lowest 50% of atoms held. In rev-vdW-DF2's tests of this slab with Cl, CO and an adatom, a finer k-mesh than the energies' moved an energy of adsorption by up to 0.01 eV (0.6%), a wider cell (where the site was the same) by 0.04 eV (2.1%), and more held layers by 0.06 eV (3.0%), where the percentages are of those energies' mean size. The clean slab has no moment in rev-vdW-DF2, but r²SCAN+rVV10 has a magnetic state that is 3 meV an atom lower, which isn't used.", "method": "Plane-wave PAW DFT in our DFT code. rev-vdW-DF2 made the structures and vibrations, from starts that learned potentials proposed, and r²SCAN+rVV10, optB88-vdW and RPBE are single points on those structures. optB88-vdW is close kin to rev-vdW-DF2, so their agreement shows little. RPBE has no dispersion, so it binds large fragments too weakly, to the slab and to each other. A star marks what is adsorbed. Energies are electronic, with no zero-point energy unless they say so. PET-MAD ran with D3 dispersion. The slab is Rh64, with its lowest 32 atoms held, in a cell of 1.01 nm² by 22.5 Å, with a dipole correction. Its k-mesh is 2×2 shifted for structures and 3×3 shifted for energies, which are extrapolated from a Gaussian smearing of 0.2 eV. Each energy had a search for lower electronic states. rev-vdW-DF2's also tested for a magnet, and the other methods have spin only where it found one. In a bond or a structure the slab's atoms are marked (s) and the layer's (l), and z is from the slab's highest atom under the layer alone. Atoms count as bonded within 1.22 times the sum of their covalent radii plus 0.1 Å, and hollows of different stacking aren't told apart. Wavenumbers are with the slab held still, so by the reduced mass the stretch of a bond to one of its atoms is too low, by up to about half where that atom is much the lighter. The layer is held still too, so the stretch of a heavy atom's bond to one of its light atoms can be several times too low. The layer's copies are spectators, and whatever the equation names is added to them. Every structure has that same count, which stay whole on the slab but are arranged anew, and its energy is taken against the layer alone, as its own search arranged it, which needn't be the lowest way. What is added can squeeze the spectators into the rest of a small cell, which can cost more than on a wide face at this coverage. Only a metal atom that is added, bare or in a complex, may bond to spectators, and not if one of its ligands is their like. Any other bond to one counts as another species, and so as another step. Whether such a layer would form, or last at a process's temperature, isn't tested here. Each reactant and product is at its lowest found, in a cell of its own with the whole layer.", "the_layer_alone_in_rev-vdW-DF2": {"copies_by_their_bonds": {"C to 3 Rh": 4}}, "search": "The learned potential PET-MAD began 18 scans and 40 guesses with the bonds half made, tried tops in 64 further arrangements of the spectators, and refined the lowest. DFT tried 3 of its lowest paths, and a lower one may exist. Moves between sites, of the spectators too, are taken to be faster than the step.", "known_errors": ["Against 15 barriers of small molecules on Ru, Rh, Ir and NiAl, derived from measurements (three are those of functionals that match molecular beams, one of them RPBE), the mean absolute error was 0.41 eV (46% of the mean size) in rev-vdW-DF2, 0.50 (55%) in r²SCAN+rVV10, 0.35 (39%) in optB88-vdW and 0.16 (18%) in RPBE. On average rev-vdW-DF2 put the 7 from the gas 0.56 eV (77%) too low, the 5 splittings on the surface 0.29 eV (31%) too low and the 3 recombinations 0.28 eV (22%) too high. In rev-vdW-DF2, 29 differences between them of over 0.2 eV (0.87 on average) were 58% off, and 86% had the right sign. So rev-vdW-DF2 missed our pass mark (0.2 eV and 25%, with differences under 50% off and 85% right in sign). RPBE met it. Trends between faces are barely tested. No measured case had a halogen, a precursor or a large ligand, or was on Mo or a silicide.", "That check is of clean faces. Among spectators only two values were checked, water's binding among O on Ru and CO's barrier to burning among O on Rh (with 0.44 of a layer, against the measured 0.5), and the mean absolute error was 0.18 eV (20% of the mean size) in rev-vdW-DF2, 0.33 (37%) in r²SCAN+rVV10, 0.18 (21%) in optB88-vdW and 0.27 (30%) in RPBE. These are too few for a pass.", "A lower arrangement may exist. A fragment that is no step's reactant has seldom had such a start.", "Of 161 random states and tops on covered faces, a search twice as long from another seed found one lower by over 0.1 eV for 29 (18%), by 1.12 eV at most, and only a higher one for 25. It found one for 1 of the 2 that had none.", "In 14 random cases with no spin in the narrower cells, VASP's r²SCAN+rVV10 gave the saddles' heights over their two ends within 0.008 eV of this program's on average (1.0% of their mean size), and 0.04 eV at worst."], "outcome": "The top is a saddle that was converged on DFT's forces, with a negative curvature along its mode. DFT relaxations from its two sides gave the structures before and after it. Those could stop at 0.05 eV/Å, so either may be a shelf and no true minimum.", "top_above_the_reactants_eV": {"covered": {"rev-vdW-DF2": 0.99, "r²SCAN+rVV10": 0.97, "optB88-vdW": 1.09, "RPBE": 1.05, "range": "0.12 eV, 12% of their mean size (0.12 eV without RPBE)"}, "clean": {"rev-vdW-DF2": 0.97, "r²SCAN+rVV10": 0.93, "optB88-vdW": 1.09, "RPBE": 1.09}}, "top_above_the_free_molecule_eV": {"covered": {"rev-vdW-DF2": -1.72, "r²SCAN+rVV10": -2.03, "optB88-vdW": -1.49, "RPBE": -0.74, "range": "1.29 eV, 86% of their mean size (0.54 eV without RPBE)", "signs": "agree"}, "clean": {"rev-vdW-DF2": -1.89, "r²SCAN+rVV10": -2.22, "optB88-vdW": -1.62, "RPBE": -1.0}}, "top_above_the_products_eV": {"covered": {"rev-vdW-DF2": 0.72, "r²SCAN+rVV10": 0.76, "optB88-vdW": 0.72, "RPBE": 0.7, "range": "0.06 eV, 8% of their mean size (0.04 eV without RPBE)"}, "clean": {"rev-vdW-DF2": 0.7, "r²SCAN+rVV10": 0.75, "optB88-vdW": 0.7, "RPBE": 0.7}}, "reaction_energy_eV": {"covered": {"rev-vdW-DF2": 0.27, "r²SCAN+rVV10": 0.21, "optB88-vdW": 0.37, "RPBE": 0.36, "range": "0.16 eV, 53% of their mean size (0.16 eV without RPBE)", "signs": "agree"}, "clean": {"rev-vdW-DF2": 0.27, "r²SCAN+rVV10": 0.17, "optB88-vdW": 0.4, "RPBE": 0.39}}, "rise_of_the_top_from_the_clean_face_eV": {"rev-vdW-DF2": 0.16, "r²SCAN+rVV10": 0.19, "optB88-vdW": 0.13, "RPBE": 0.26, "range": "0.13 eV, 70% of their mean size (0.06 eV without RPBE)", "signs": "agree"}, "rates": {"about": "By transition-state theory, at kT/h over the highest in free energy of the top and the two sides, with no tunnelling, diffusion or count of equivalent paths. Where two fragments meet, a constant is per site, and is to be multiplied by both coverages. The adsorbate's atoms vibrate harmonically on a rigid slab, with imaginary modes and those under 50 cm⁻¹ raised to that, which understates the entropy of what is loosely bound. They leave out the layer's own vibrations and the entropy of its arrangements.", "°C": [200, 300, 400], "forward": {"rev-vdW-DF2_zero_point_change_to_the_top_eV": -0.18, "rev-vdW-DF2_prefactor_over_the_top_at_300_°C_per_s": "3.4e+13", "log10_rate_constant_per_s": {"rev-vdW-DF2": [4.8, 6.4, 7.5], "r²SCAN+rVV10": [5.0, 6.6, 7.7], "optB88-vdW": [3.7, 5.5, 6.8], "RPBE": [4.1, 5.8, 7.0], "range": [1.3, 1.1, 0.9], "range_without_RPBE": [1.3, 1.1, 0.9]}}, "backward": {"rev-vdW-DF2_zero_point_change_to_the_top_eV": -0.02, "rev-vdW-DF2_prefactor_over_the_top_at_300_°C_per_s": "2.1e+13", "log10_rate_constant_per_s": {"rev-vdW-DF2": [5.8, 7.2, 8.2], "r²SCAN+rVV10": [5.4, 6.9, 7.9], "optB88-vdW": [5.8, 7.1, 8.1], "RPBE": [6.0, 7.4, 8.3], "range": [0.6, 0.5, 0.4], "range_without_RPBE": [0.4, 0.3, 0.3]}}, "from_the_gas": {"about": "Of an ideal gas that is trapped at every collision, and then either leaves or takes this step, on 15 sites a nm². It assumes a free way to where the path begins, which may be a ready hole in the layer, so the real chance may be orders of magnitude lower.", "collisions_per_site_and_s_at_10_Pa": [16000.0, 14000.0, 13000.0], "log10_chance_per_collision_if_the_way_in_is_free": {"rev-vdW-DF2": [0.0, 0.0, 0.0], "r²SCAN+rVV10": [0.0, 0.0, 0.0], "optB88-vdW": [0.0, 0.0, 0.0], "RPBE": [0.0, 0.0, 0.0], "range": [0.0, 0.0, 0.0], "range_without_RPBE": [0.0, 0.0, 0.0]}}}, "in_rev-vdW-DF2": {"apart": {"C2H2*": "C to 2 Rh (×2)", "CHC*": "C to 3 Rh (×2)", "H*": "H to 3 Rh"}, "along_the_path": {"before": {"eV_against_the_top_on_the_structures_mesh": -0.81, "parting_C1–H2_Å": 1.1, "bonded": "C to 3 Rh (×2)"}, "top": {"eV_against_the_top_on_the_structures_mesh": 0.0, "parting_C1–H2_Å": 1.6, "bonded": "C to 3 Rh (×2); H to 1 Rh"}, "after": {"eV_against_the_top_on_the_structures_mesh": -0.62, "parting_C1–H2_Å": 2.89, "bonded": "C to 3 Rh (×2); H to 2 Rh"}}, "at_the_top": {"bonds_to_the_slab_Å": {"C1–Rh(s)": [1.94, 2.01, 2.01], "H2–Rh(s)": [1.65], "C3–Rh(s)": [2.23, 2.23, 2.27]}, "own_bonds_Å": {"C1–C3": 1.38, "C3–H4": 1.09}, "bader_charge_e": -0.5, "bader_charges_e": {"C1": -0.36, "H2": 0.01, "C3": -0.23, "H4": 0.08}, "work_function_eV": {"the_layer_alone": 4.1, "with_it": 3.92}, "wavenumbers_cm-1": "880i 80 307 365 413 427 526 702 929 1292 1758 3044", "to_the_nearest_spectators_Å": ["H2–H(l) 2.48", "C3–C(l) 3.29", "H2–C(l) 4.22"], "structure_Å": "C1 0.00 0.00 1.10; H2 -0.17 1.47 1.72; C3 -0.04 -1.31 1.55; H4 -0.07 -1.66 2.59; Rh(s) -1.46 -0.75 -0.07; Rh(s) 1.46 -0.75 -0.06; Rh(s) -0.04 1.66 0.09; Rh(s) -0.01 -2.99 0.10; H(l) 1.60 2.56 3.07; C(l) 0.04 -4.58 1.30; C(l) -1.31 5.51 1.27"}}, "doubts": ["The barrier to getting through the layer from the gas has no estimate here, and may be what limits this step."], "run_times": ["a search for a fragment's layers with the learned potential PET-MAD (124 atoms): 2,012 s on 16 vCPUs (AMD EPYC).", "anneals by molecular dynamics, and relaxations with a learned potential, and not DFT (84 atoms): 97 s on one shared H100.", "relaxations with a learned potential, and not DFT (84 atoms): 2 s on one shared H100.", "rev-vdW-DF2 relaxation of a slab in our DFT code, 4 runs (84 atoms): 39 to 57 s each on 16 vCPUs (AMD EPYC).", "rev-vdW-DF2 single point on a slab in our DFT code, with a search for lower electronic states, 3 runs (84 to 88 atoms): 71 to 543 s each on 16 vCPUs (AMD EPYC, Intel Xeon).", "a search for a fragment's poses with the learned potential PET-MAD (68 atoms): 91 s on 16 vCPUs (AMD EPYC).", "a search for a step's saddles with the learned potential PET-MAD, 2 runs (68 to 88 atoms): 275 to 611 s each on 16 vCPUs (AMD EPYC).", "a search for a fragment's poses among spectators with the learned potential PET-MAD (88 atoms): 198 s on 16 vCPUs (Intel Xeon).", "rev-vdW-DF2 search for a saddle and its ends in our DFT code, with the learned potential PET-MAD choosing the steps (88 atoms): 606 s on 16 vCPUs (AMD EPYC).", "r²SCAN+rVV10 single point on a slab in our DFT code, with a search for lower electronic states, 2 runs (84 to 88 atoms): 99 to 201 s each on 16 vCPUs (AMD EPYC).", "optB88-vdW single point on a slab in our DFT code, with a search for lower electronic states, 2 runs (84 to 88 atoms): 45 to 169 s each on 16 vCPUs (AMD EPYC, Intel Xeon).", "RPBE single point on a slab in our DFT code, with a search for lower electronic states, 2 runs (84 to 88 atoms): 30 to 53 s each on 16 vCPUs (AMD EPYC, Intel Xeon).", "rev-vdW-DF2 force constants of an adsorbate by finite differences in our DFT code (88 atoms): 358 s on 16 vCPUs (AMD EPYC)."]}